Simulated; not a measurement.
{"formula": "TiNiIr2", "space_group": "P4/mmm", "property": "orbital make-up of the electronic states", "method": {"name": "r²SCAN, with Löwdin's projections of the states", "program": "our DFT code", "known_error": "In our tests on 61 crystals, our DFT code and VASP agreed within 0.05 eV on a centre and 1 point on a share nine times in ten, but another choice of orbitals often changes a share by 10 to 60% of itself, and typically moves a centre by 0.1 eV, or by 0.3 for an early metal's d and 0.7 for a metal's p."}, "notes": ["Our DFT code projects the states on free atoms' orbitals, made orthogonal by Löwdin's method, and our own script averages over energy, so counts and shares are approximate.", "A shell's centre is the mean energy of the middle 80% of its filled states, over all its element's atoms, and its marks are the means around their 10% and 90% points. Its count includes its share of the bonds, so a formally empty shell has one too.", "Energies are from the Fermi level, and states are counted down to −12 eV, or −17 for Ti 3d. A shell may have gaps between its marks, so its centre is a mean and needn't be a level. Weight in a distant band can pull a mark far out, and the centre too.", "Densities of states are of both spins, and are converged to about 5%, except beside narrow peaks and in dips. Those at the Fermi level are averaged over about 0.1 eV, so beside a steep edge they take in its tail.", "The rest of the states lies in shells that aren't named, such as most elements' outer s, or in no orbital, as between the atoms. Most metals' empty p shells aren't projected on, so their neighbours' counts and shares take in part of that weight.", "These states are calculated without spin–orbit coupling, which would split Ir 5d."], "values": {"filled_shells": {"Ti 3d": {"electrons_per_atom": 2.9, "centre_eV": -2.9, "lower_mark_eV": -5.6, "upper_mark_eV": -0.7}, "Ni 3d": {"electrons_per_atom": 8.7, "centre_eV": -2.18, "lower_mark_eV": -4.3, "upper_mark_eV": -1.0}, "Ir 5d": {"electrons_per_atom": 7.9, "centre_eV": -3.44, "lower_mark_eV": -5.6, "upper_mark_eV": -1.0}}, "states_at_the_fermi_level_per_eV_per_atom": 0.54, "mean_states_per_eV_per_atom_in_ranges_from_the_fermi_level": {"−1.5 to 0 eV": 1.1, "−0.3 to 0 eV": 0.52, "0 to 0.3 eV": 0.67, "0 to 1.5 eV": 0.56}, "shares_at_the_fermi_level_percent": {"Ir 5d": 56, "Ni 3d": 24, "Ti 3d": 11, "the rest": 10}, "states_at_the_fermi_level_per_eV_per_atom_of_its_element": {"Ti 3d": 0.23, "Ni 3d": 0.51, "Ir 5d": 0.6}}, "structure": {"cell": {"a": 3.843, "c": 3.625}, "sites": [["Ti", "1a", 0, 0, 0], ["Ni", "1c", 0.5, 0.5, 0], ["Ir", "2e", 0, 0.5, 0.5]], "relaxed_in": "r²SCAN", "starting_structure": "a calculated one from the Alexandria database"}, "ground_state": {"method": "r²SCAN", "program": "our DFT code", "energy_above_hull_meV_per_atom": 4, "magnetic_order": "none"}, "notes_on_the_results": {"notes": ["Within 1.5 eV of the Fermi level the density of states, per eV and atom and averaged over about 0.1 eV, is highest (2.15) at −1.45 eV. Within 1.5 eV of the Fermi level it is lowest (0.16) at +0.80 eV."]}, "run_times": {"this_property": ["Our DFT code, r²SCAN single point with density of states (4 atoms, 810 k-points, 5,202-point k-mesh for the density of states): 23 s on 4 vCPUs (AMD EPYC)."]}}